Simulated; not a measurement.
{"series": "Binding of C₃H₂O₄²⁻, to give M(II) with 1 × malonate, at a net charge of 0", "what_changes": "the element M", "about": "These values are gathered from the members' own records, and the series may have further members that aren't given here. A pair of members is compared in the methods that have both. The methods disagree on it if two put it in opposite orders, each by more than any stated margin, and it's otherwise too close to tell if one is within that margin. Signs are counted likewise. A percentage is null where the mean size is within the margin. Agreement between methods doesn't show that they're right.", "quantities": [{"quantity": "log₁₀ K of binding, with 12 outer waters", "methods_and_checks": ["Single points in def2-TZVPD and SMD water, with any CCSD(T) in a local approximation (DLPNO) and near its basis limit, on B3LYP-D4's structures and vibrations of the lowest forms that a learned potential proposed, at 25 °C. Any CCSD(T) has ωB97M-V's outer waters. All methods share their arrangements, which scatter by about 6 kJ/mol a solute, so small differences between members may be chance. Against 553 binding constants that were measured, or follow from measured constants, ωB97M-V's values with 12 outer waters were 2.5 powers of ten off on average (50% of their mean size), with a mean error of +1.8. The other methods' average misses were: PBE0-D3(BJ) 3.3, r²SCAN-D4 2.9, CCSD(T) 2.5 (on 131). Between like-charged cases that differ only in the ion or the ligand, the 2741 changes were off by 67% of their measured mean size, and 92% of the 1754 of a power of ten or more had the right sign. Within one oxidation state, the 2708 changes were off by 67% of their measured mean size, and 92% of the 1736 of a power of ten or more had the right sign. The check of ωB97M-V, whose marks were 2 powers of ten, 50% and 85%, was missed."], "members": [{"member": "Mg", "note": "[Mg(H₂O)₆]²⁺ + C₃H₂O₄²⁻ ⇌ [Mg(C₃H₂O₄)(H₂O)₄] + 2 H₂O.", "ωB97M-V": 3.7, "PBE0-D3(BJ)": 4.5, "r²SCAN-D4": 3.4}, {"member": "Ca", "note": "[Ca(H₂O)₈]²⁺ + C₃H₂O₄²⁻ ⇌ [Ca(C₃H₂O₄)(H₂O)₇] + H₂O.", "ωB97M-V": 3.4, "PBE0-D3(BJ)": 4.8, "r²SCAN-D4": 3.8}, {"member": "Mn", "note": "[Mn(H₂O)₆]²⁺ + C₃H₂O₄²⁻ ⇌ [Mn(C₃H₂O₄)(H₂O)₄] + 2 H₂O.", "ωB97M-V": 4.6, "PBE0-D3(BJ)": 6.3, "r²SCAN-D4": 6.0}, {"member": "Fe", "note": "[Fe(H₂O)₆]²⁺ + C₃H₂O₄²⁻ ⇌ [Fe(C₃H₂O₄)(H₂O)₄] + 2 H₂O.", "ωB97M-V": 5.0, "PBE0-D3(BJ)": 6.7, "r²SCAN-D4": 6.5}, {"member": "Co", "note": "[Co(H₂O)₆]²⁺ + C₃H₂O₄²⁻ ⇌ [Co(C₃H₂O₄)(H₂O)₄] + 2 H₂O.", "ωB97M-V": 5.0, "PBE0-D3(BJ)": 6.7, "r²SCAN-D4": 6.3}, {"member": "Ni", "note": "[Ni(H₂O)₆]²⁺ + C₃H₂O₄²⁻ ⇌ [Ni(C₃H₂O₄)(H₂O)₄] + 2 H₂O.", "ωB97M-V": 6.4, "PBE0-D3(BJ)": 7.7, "r²SCAN-D4": 7.4}, {"member": "Cu", "note": "[Cu(H₂O)₆]²⁺ + C₃H₂O₄²⁻ ⇌ [Cu(C₃H₂O₄)(H₂O)₃] + 3 H₂O.", "ωB97M-V": 9.5, "PBE0-D3(BJ)": 11.7, "r²SCAN-D4": 11.0}, {"member": "Zn", "note": "[Zn(H₂O)₆]²⁺ + C₃H₂O₄²⁻ ⇌ [Zn(C₃H₂O₄)(H₂O)₄] + 2 H₂O.", "ωB97M-V": 5.8, "PBE0-D3(BJ)": 6.7, "r²SCAN-D4": 6.0, "CCSD(T)": 7.2}, {"member": "Ge", "note": "[Ge(H₂O)₄]²⁺ + C₃H₂O₄²⁻ ⇌ [Ge(C₃H₂O₄)(H₂O)] + 3 H₂O.", "ωB97M-V": 10.0, "PBE0-D3(BJ)": 11.4, "r²SCAN-D4": 10.1}, {"member": "Sr", "note": "[Sr(H₂O)₉]²⁺ + C₃H₂O₄²⁻ ⇌ [Sr(C₃H₂O₄)(H₂O)₇] + 2 H₂O.", "ωB97M-V": 2.5, "PBE0-D3(BJ)": 5.4, "r²SCAN-D4": 3.4}, {"member": "Ru", "note": "[Ru(H₂O)₆]²⁺ + C₃H₂O₄²⁻ ⇌ [Ru(C₃H₂O₄)(H₂O)₄] + 2 H₂O. Its record lists a doubt.", "ωB97M-V": 8.3, "PBE0-D3(BJ)": 9.8, "r²SCAN-D4": 10.5, "CCSD(T)": 10.3}, {"member": "Pd", "note": "[Pd(H₂O)₄]²⁺ + C₃H₂O₄²⁻ ⇌ [Pd(C₃H₂O₄)(H₂O)₂] + 2 H₂O. Its record lists a doubt.", "ωB97M-V": 9.6, "PBE0-D3(BJ)": 10.7, "r²SCAN-D4": 10.6, "CCSD(T)": 12.9}, {"member": "Cd", "note": "[Cd(H₂O)₇]²⁺ + C₃H₂O₄²⁻ ⇌ [Cd(C₃H₂O₄)(H₂O)₆] + H₂O.", "ωB97M-V": 1.8, "PBE0-D3(BJ)": 3.1, "r²SCAN-D4": 2.7}, {"member": "Sn", "note": "[Sn(H₂O)₅]²⁺ + C₃H₂O₄²⁻ ⇌ [Sn(C₃H₂O₄)(H₂O)₂] + 3 H₂O.", "ωB97M-V": 6.9, "PBE0-D3(BJ)": 8.4, "r²SCAN-D4": 7.2, "CCSD(T)": 10.3}, {"member": "Ba", "note": "[Ba(H₂O)₉]²⁺ + C₃H₂O₄²⁻ ⇌ [Ba(C₃H₂O₄)(H₂O)₆] + 3 H₂O.", "ωB97M-V": 0.4, "PBE0-D3(BJ)": 2.9, "r²SCAN-D4": 1.2}, {"member": "Pt", "note": "[Pt(H₂O)₄]²⁺ + C₃H₂O₄²⁻ ⇌ [Pt(C₃H₂O₄)(H₂O)₂] + 2 H₂O. Its record lists a doubt.", "ωB97M-V": 9.9, "PBE0-D3(BJ)": 11.0, "r²SCAN-D4": 11.0, "CCSD(T)": 13.0}, {"member": "Hg", "note": "[Hg(H₂O)₆]²⁺ + C₃H₂O₄²⁻ ⇌ [Hg(C₃H₃O₄)(OH)(H₂O)₂] + 3 H₂O.", "ωB97M-V": 2.2, "PBE0-D3(BJ)": 6.2, "r²SCAN-D4": 4.9, "CCSD(T)": 8.8}, {"member": "Pb", "note": "[Pb(H₂O)₆]²⁺ + C₃H₂O₄²⁻ ⇌ [Pb(C₃H₂O₄)(H₂O)₃] + 3 H₂O.", "ωB97M-V": 5.6, "PBE0-D3(BJ)": 7.6, "r²SCAN-D4": 6.9}], "agreement": {"margin": 0.5, "all methods": {"on_each_member's_sign": {"agree": 17, "disagree": 0, "too_close_to_tell": 1}, "on_each_pair's_order": {"agree": 119, "disagree": 5, "too_close_to_tell": 29}}, "PBE0-D3(BJ) against ωB97M-V": {"on_each_member's_sign": {"agree": 17, "disagree": 0, "too_close_to_tell": 1}, "on_each_pair's_order": {"agree": 126, "disagree": 4, "too_close_to_tell": 23}, "mean_difference": 1.72, "mean_absolute_difference_as_percent_of_the_mean_size": 30.8, "mean_absolute_difference_in_changes_between_members_as_percent_of_their_mean_size": 23.5}, "r²SCAN-D4 against ωB97M-V": {"on_each_member's_sign": {"agree": 17, "disagree": 0, "too_close_to_tell": 1}, "on_each_pair's_order": {"agree": 125, "disagree": 2, "too_close_to_tell": 26}, "mean_difference": 1.02, "mean_absolute_difference_as_percent_of_the_mean_size": 18.8, "mean_absolute_difference_in_changes_between_members_as_percent_of_their_mean_size": 23.8}, "CCSD(T) against ωB97M-V": {"on_each_member's_sign": {"agree": 6, "disagree": 0}, "on_each_pair's_order": {"agree": 12, "disagree": 1, "too_close_to_tell": 2}, "mean_difference": 3.3, "mean_absolute_difference_as_percent_of_the_mean_size": 46.4, "mean_absolute_difference_in_changes_between_members_as_percent_of_their_mean_size": 59.3}}}, {"quantity": "log₁₀ K of binding, with no outer waters", "methods_and_checks": ["Single points in def2-TZVPD and SMD water, with any CCSD(T) in a local approximation (DLPNO) and near its basis limit, on B3LYP-D4's structures and vibrations of the lowest forms that a learned potential proposed, at 25 °C. Each species' form was chosen by ωB97M-V, allowing for outer waters, and so needn't be its lowest without them, or in another method. Against 553 binding constants that were measured, or follow from measured constants, ωB97M-V's values with no outer waters were 9.3 powers of ten off on average (185% of their mean size), with a mean error of +9.3. The other methods' average misses were: PBE0-D3(BJ) 10.0, r²SCAN-D4 10.1, LC-ωPBE-D3(BJ) 10.4, CCSD(T) 9.1 (on 188). Between like-charged cases that differ only in the ion or the ligand, the 2741 changes were off by 121% of their measured mean size, and 93% of the 1754 of a power of ten or more had the right sign. Within one oxidation state, the 2708 changes were off by 120% of their measured mean size, and 93% of the 1736 of a power of ten or more had the right sign. The check of ωB97M-V, whose marks were 2 powers of ten, 50% and 85%, was missed."], "members": [{"member": "Mg", "note": "[Mg(H₂O)₆]²⁺ + C₃H₂O₄²⁻ ⇌ [Mg(C₃H₂O₄)(H₂O)₄] + 2 H₂O.", "ωB97M-V": 11.5, "PBE0-D3(BJ)": 11.6, "r²SCAN-D4": 11.4, "LC-ωPBE-D3(BJ)": 11.8}, {"member": "Ca", "note": "[Ca(H₂O)₉]²⁺ + C₃H₂O₄²⁻ ⇌ [Ca(C₃H₂O₄)(H₂O)₇] + 2 H₂O.", "ωB97M-V": 10.4, "PBE0-D3(BJ)": 11.2, "r²SCAN-D4": 11.2, "LC-ωPBE-D3(BJ)": 10.6}, {"member": "Mn", "note": "[Mn(H₂O)₆]²⁺ + C₃H₂O₄²⁻ ⇌ [Mn(C₃H₂O₄)(H₂O)₄] + 2 H₂O.", "ωB97M-V": 12.4, "PBE0-D3(BJ)": 12.7, "r²SCAN-D4": 13.0, "LC-ωPBE-D3(BJ)": 12.8}, {"member": "Fe", "note": "[Fe(H₂O)₆]²⁺ + C₃H₂O₄²⁻ ⇌ [Fe(C₃H₂O₄)(H₂O)₄] + 2 H₂O.", "ωB97M-V": 12.8, "PBE0-D3(BJ)": 13.0, "r²SCAN-D4": 13.7, "LC-ωPBE-D3(BJ)": 13.2}, {"member": "Co", "note": "[Co(H₂O)₆]²⁺ + C₃H₂O₄²⁻ ⇌ [Co(C₃H₂O₄)(H₂O)₄] + 2 H₂O.", "ωB97M-V": 12.8, "PBE0-D3(BJ)": 13.0, "r²SCAN-D4": 13.6, "LC-ωPBE-D3(BJ)": 13.2}, {"member": "Ni", "note": "[Ni(H₂O)₆]²⁺ + C₃H₂O₄²⁻ ⇌ [Ni(C₃H₂O₄)(H₂O)₄] + 2 H₂O.", "ωB97M-V": 14.6, "PBE0-D3(BJ)": 14.9, "r²SCAN-D4": 15.5, "LC-ωPBE-D3(BJ)": 15.3}, {"member": "Cu", "note": "[Cu(H₂O)₆]²⁺ + C₃H₂O₄²⁻ ⇌ [Cu(C₃H₂O₄)(H₂O)₃] + 3 H₂O.", "ωB97M-V": 18.6, "PBE0-D3(BJ)": 19.8, "r²SCAN-D4": 21.0, "LC-ωPBE-D3(BJ)": 20.7}, {"member": "Zn", "note": "[Zn(H₂O)₆]²⁺ + C₃H₂O₄²⁻ ⇌ [Zn(C₃H₂O₄)(H₂O)₄] + 2 H₂O.", "ωB97M-V": 13.0, "PBE0-D3(BJ)": 13.1, "r²SCAN-D4": 13.3, "LC-ωPBE-D3(BJ)": 13.4, "CCSD(T)": 14.5}, {"member": "Ge", "note": "[Ge(H₂O)₄]²⁺ + C₃H₂O₄²⁻ ⇌ [Ge(C₃H₂O₄)(H₂O)] + 3 H₂O.", "ωB97M-V": 28.3, "PBE0-D3(BJ)": 29.3, "r²SCAN-D4": 28.8, "LC-ωPBE-D3(BJ)": 30.5, "CCSD(T)": 31.8}, {"member": "Sr", "note": "[Sr(H₂O)₉]²⁺ + C₃H₂O₄²⁻ ⇌ [Sr(C₃H₂O₄)(H₂O)₇] + 2 H₂O.", "ωB97M-V": 6.3, "PBE0-D3(BJ)": 7.5, "r²SCAN-D4": 7.2, "LC-ωPBE-D3(BJ)": 6.6}, {"member": "Ru", "note": "[Ru(H₂O)₆]²⁺ + C₃H₂O₄²⁻ ⇌ [Ru(C₃H₂O₄)(H₂O)₄] + 2 H₂O. Its record lists a doubt.", "ωB97M-V": 15.3, "PBE0-D3(BJ)": 16.4, "r²SCAN-D4": 17.6, "LC-ωPBE-D3(BJ)": 15.9, "CCSD(T)": 17.3}, {"member": "Pd", "note": "[Pd(H₂O)₄]²⁺ + C₃H₂O₄²⁻ ⇌ [Pd(C₃H₂O₄)(H₂O)₂] + 2 H₂O. Its record lists a doubt.", "ωB97M-V": 25.2, "PBE0-D3(BJ)": 26.8, "r²SCAN-D4": 28.5, "LC-ωPBE-D3(BJ)": 25.9, "CCSD(T)": 28.5}, {"member": "Cd", "note": "[Cd(H₂O)₇]²⁺ + C₃H₂O₄²⁻ ⇌ [Cd(C₃H₂O₄)(H₂O)₆] + H₂O.", "ωB97M-V": 8.6, "PBE0-D3(BJ)": 9.4, "r²SCAN-D4": 10.1, "LC-ωPBE-D3(BJ)": 8.1}, {"member": "Sn", "note": "[Sn(H₂O)₅]²⁺ + C₃H₂O₄²⁻ ⇌ [Sn(C₃H₂O₄)(H₂O)₂] + 3 H₂O.", "ωB97M-V": 20.1, "PBE0-D3(BJ)": 20.3, "r²SCAN-D4": 20.0, "LC-ωPBE-D3(BJ)": 21.5, "CCSD(T)": 23.5}, {"member": "Ba", "note": "[Ba(H₂O)₉]²⁺ + C₃H₂O₄²⁻ ⇌ [Ba(C₃H₂O₄)(H₂O)₈] + H₂O.", "ωB97M-V": 3.9, "PBE0-D3(BJ)": 4.9, "r²SCAN-D4": 5.2, "LC-ωPBE-D3(BJ)": 3.4}, {"member": "Pt", "note": "[Pt(H₂O)₄]²⁺ + C₃H₂O₄²⁻ ⇌ [Pt(C₃H₂O₄)(H₂O)₂] + 2 H₂O. Its record lists a doubt.", "ωB97M-V": 25.9, "PBE0-D3(BJ)": 27.4, "r²SCAN-D4": 28.7, "LC-ωPBE-D3(BJ)": 26.5, "CCSD(T)": 29.0}, {"member": "Hg", "note": "[Hg(H₂O)₆]²⁺ + C₃H₂O₄²⁻ ⇌ [Hg(C₃H₃O₄)(OH)(H₂O)₂] + 3 H₂O.", "ωB97M-V": 16.5, "PBE0-D3(BJ)": 19.2, "r²SCAN-D4": 19.0, "LC-ωPBE-D3(BJ)": 18.3, "CCSD(T)": 23.1}, {"member": "Pb", "note": "[Pb(H₂O)₆]²⁺ + C₃H₂O₄²⁻ ⇌ [Pb(C₃H₂O₄)(H₂O)₃] + 3 H₂O.", "ωB97M-V": 12.2, "PBE0-D3(BJ)": 13.3, "r²SCAN-D4": 13.1, "LC-ωPBE-D3(BJ)": 12.9, "CCSD(T)": 13.3}], "agreement": {"margin": 0.5, "all methods": {"on_each_member's_sign": {"agree": 18, "disagree": 0}, "on_each_pair's_order": {"agree": 137, "disagree": 1, "too_close_to_tell": 15}}, "PBE0-D3(BJ) against ωB97M-V": {"on_each_member's_sign": {"agree": 18, "disagree": 0}, "on_each_pair's_order": {"agree": 141, "disagree": 0, "too_close_to_tell": 12}, "mean_difference": 0.856, "mean_absolute_difference_as_percent_of_the_mean_size": 5.7, "mean_absolute_difference_in_changes_between_members_as_percent_of_their_mean_size": 10.0}, "r²SCAN-D4 against ωB97M-V": {"on_each_member's_sign": {"agree": 18, "disagree": 0}, "on_each_pair's_order": {"agree": 139, "disagree": 1, "too_close_to_tell": 13}, "mean_difference": 1.25, "mean_absolute_difference_as_percent_of_the_mean_size": 8.5, "mean_absolute_difference_in_changes_between_members_as_percent_of_their_mean_size": 15.1}, "LC-ωPBE-D3(BJ) against ωB97M-V": {"on_each_member's_sign": {"agree": 18, "disagree": 0}, "on_each_pair's_order": {"agree": 144, "disagree": 0, "too_close_to_tell": 9}, "mean_difference": 0.678, "mean_absolute_difference_as_percent_of_the_mean_size": 5.3, "mean_absolute_difference_in_changes_between_members_as_percent_of_their_mean_size": 11.0}, "CCSD(T) against ωB97M-V": {"on_each_member's_sign": {"agree": 8, "disagree": 0}, "on_each_pair's_order": {"agree": 26, "disagree": 0, "too_close_to_tell": 2}, "mean_difference": 3.06, "mean_absolute_difference_as_percent_of_the_mean_size": 15.7, "mean_absolute_difference_in_changes_between_members_as_percent_of_their_mean_size": 25.1}}}, {"quantity": "the product's shortest bond from the centre to that ligand, in Å", "methods_and_checks": ["B3LYP-D4 in C-PCM water, with no outer waters. Each species' form was chosen by ωB97M-V, allowing for outer waters, and so needn't be its lowest without them, or in another method."], "members": [{"member": "Mg", "note": "In [Mg(C₃H₂O₄)(H₂O)₄].", "B3LYP-D4": 2.018}, {"member": "Ca", "note": "In [Ca(C₃H₂O₄)(H₂O)₇].", "B3LYP-D4": 2.377}, {"member": "Mn", "note": "In [Mn(C₃H₂O₄)(H₂O)₄].", "B3LYP-D4": 2.112}, {"member": "Fe", "note": "In [Fe(C₃H₂O₄)(H₂O)₄].", "B3LYP-D4": 2.031}, {"member": "Co", "note": "In [Co(C₃H₂O₄)(H₂O)₄].", "B3LYP-D4": 2.044}, {"member": "Ni", "note": "In [Ni(C₃H₂O₄)(H₂O)₄].", "B3LYP-D4": 2.011}, {"member": "Cu", "note": "In [Cu(C₃H₂O₄)(H₂O)₃].", "B3LYP-D4": 1.936}, {"member": "Zn", "note": "In [Zn(C₃H₂O₄)(H₂O)₄].", "B3LYP-D4": 2.034}, {"member": "Ge", "note": "In [Ge(C₃H₂O₄)(H₂O)].", "B3LYP-D4": 1.92}, {"member": "Sr", "note": "In [Sr(C₃H₂O₄)(H₂O)₇].", "B3LYP-D4": 2.547}, {"member": "Ru", "note": "In [Ru(C₃H₂O₄)(H₂O)₄].", "B3LYP-D4": 2.069}, {"member": "Pd", "note": "In [Pd(C₃H₂O₄)(H₂O)₂].", "B3LYP-D4": 1.984}, {"member": "Cd", "note": "In [Cd(C₃H₂O₄)(H₂O)₆].", "B3LYP-D4": 2.277}, {"member": "Sn", "note": "In [Sn(C₃H₂O₄)(H₂O)₂].", "B3LYP-D4": 2.159}, {"member": "Ba", "note": "In [Ba(C₃H₂O₄)(H₂O)₈].", "B3LYP-D4": 2.729}, {"member": "Pt", "note": "In [Pt(C₃H₂O₄)(H₂O)₂].", "B3LYP-D4": 1.994}, {"member": "Hg", "note": "In [Hg(C₃H₃O₄)(OH)(H₂O)₂].", "B3LYP-D4": 2.074}, {"member": "Pb", "note": "In [Pb(C₃H₂O₄)(H₂O)₃].", "B3LYP-D4": 2.365}]}]}